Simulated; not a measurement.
{"formula": "RhAs3", "space_group": "Im-3", "property": "relaxed structure and ground state", "method": {"name": "r²SCAN0", "program": "dft", "in_general": "The crystal is relaxed with density functional theory in a plane-wave PAW code, using r²SCAN0, a hybrid of r²SCAN with a quarter of exact exchange, with spin. DFT starts from a learned potential's guess (PET-MAD or PET-OMat) where that lies near the starting structure, and from the starting structure too where the guess goes far. A few collinear magnetic orders are tried wherever a moment survives, and the relaxation keeps the starting symmetry unless such an order lowers it. All this is at 0 K, for perfectly ordered crystals, without zero-point energy, spin–orbit coupling, a Hubbard U or long-range dispersion forces. Here r²SCAN relaxes each crystal first and searches its magnetic orders. r²SCAN0 then relaxes it again on a coarser k-mesh, and its energy is corrected to the usual mesh by the change that r²SCAN shows between the two. In HSE06, where we tested it, that leaves an error of about 2 meV per atom in an insulator, and up to 20 in a metal. Where both functionals give a crystal no moments and a gap of over 0.15 eV, and r²SCAN shows that the coarser mesh displaces its structure, that is corrected in the same way."}, "caution": "Some of these results are doubtful; see the notes after them.", "values": {"volume_Å3_per_atom": 18.65, "density_g_per_cm3": 7.29, "formation_energy_eV_per_atom": -0.655, "band_gap_eV": 0.72, "least_direct_gap_eV": 0.81, "magnetic_order": "none"}, "structure": {"cell": {"a": 8.419}, "sites": [["Rh", "8c", 0.25, 0.25, 0.25], ["As", "24g", 0, 0.1453, 0.3489]], "relaxed_in": "r²SCAN0", "starting_structure": "a measured one from the Crystallography Open Database", "before_relaxation": {"space_group": "Im-3", "cell": {"a": 8.451}, "sites": [["Rh", "8c", 0.25, 0.25, 0.25], ["As", "24g", 0, 0.1459, 0.3483]]}}, "measured": ["Measured at an unlisted temperature: a = 8.451 Å (Acta Chemica Scandinavica A 28, 99, 1974; COD 9015095). The relaxed volume is 1.1% smaller. In the measured cell, the relaxed fractional coordinates put every atom within 0.01 Å of its measured place."], "notes_on_the_results": {"notes": ["Relaxed RhAs₃: space group Im-3, 16 atoms in the primitive cell, 18.65 Å³ per atom, 7.29 g/cm³", "Neighbours: Rh has 6 As at 2.43 Å [RhAs₆ octahedron, angles 84 to 96°]. As has 2 Rh at 2.43 Å and 2 As at 2.45 and 2.54 Å.", "Formation energy: −0.655 eV per atom, from fcc Rh (space group Fm-3m) and grey As (space group R-3m).", "Magnetism: no moments. No lower state with moments came from a search in r²SCAN, or from a start with high spins in r²SCAN0.", "r²SCAN had relaxed the crystal to 19.19 Å³ per atom.", "Band gap (r²SCAN0): 0.72 eV, indirect, from Γ to a point near k = (0.29, 0, 0.05). At their nearest, the two edges' k-points lie 0.22 Å⁻¹ apart. The least direct gap is 0.81 eV, at Γ. Here k is in the reciprocal axes of the conventional cell. On this structure r²SCAN has no gap. r²SCAN0 is meant for wide gaps. In our tests, those that it put under 5 eV were 0.8 eV too wide on average."], "on_the_method": {"caveats": ["Here k is in the reciprocal axes of the conventional cell. On this structure r²SCAN has no gap. r²SCAN0 is meant for wide gaps. In our tests, those that it put under 5 eV were 0.8 eV too wide on average."]}}, "run_times": {"this_calculation": ["r²SCAN single point, 6 runs (16 atoms): from 5 s (32 k-points) to 19 s (5×5×5 k-mesh, spin-polarised, light settings) on 4 vCPUs (AMD EPYC), summing to 72 s.", "r²SCAN relaxation (16 atoms, 5×5×5 k-mesh, 4 steps): 6 s on 16 vCPUs (AMD EPYC).", "r²SCAN0 single point, 3 runs (16 atoms): from 78 s (4×4×4 k-mesh) to 1.9 min (32 k-points) on 16 vCPUs, summing to 4.8 min.", "r²SCAN0 single point (16 atoms, 32 k-points, spin-polarised): 3.1 min on 16 vCPUs (AMD EPYC).", "r²SCAN0 relaxation (16 atoms, 32 k-points, 5 steps): 85 s on 16 vCPUs (AMD EPYC).", "r²SCAN single point with band energies, 2 runs (16 atoms, 6×6×6 k-mesh): 11 s (bands at 59 k-points) and 22 s (bands at 152 k-points) on 16 vCPUs.", "r²SCAN single point with band energies (16 atoms, 6×6×6 k-mesh, bands at 12 k-points): 10 s on 4 vCPUs (AMD EPYC).", "r²SCAN0 single point with band energies, 2 runs (16 atoms, 4×4×4 k-mesh, bands at 2 k-points): 62 to 64 s each on 16 vCPUs (Intel Xeon).", "Together these used 3.3 vCPU-hours."]}}